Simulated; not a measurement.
{"material": "amorphous Si₄₄H₃₅C₂₁ at 1.864 g/cm³", "nominal_atomic_percent": {"C": 21.0, "H": 35.0, "Si": 44.0}, "how_its_cells_were_made": "Learned potentials (NEPs) cooled 6 melts of about 132 atoms (starting temperature 2900 to 3400 K) at 6.3 to 29 K/ps, at the stated density. Of several coolings of each, the amorphous one of lowest energy was annealed by the learned potential PET-MAD. The amorphous ones were 2 from NEP89 and 4 from the NEP fitted to PBEsol. VASP, in r²SCAN+rVV10 without spin, then relaxed each glass's atoms at 0 K. Springs hindered gas molecules from forming while it was hot. The density is an input. So fast a quench leaves far more dangling bonds than a real film has, and the composition may really crystallise or unmix.", "caution": "Some of these results are doubtful; see the notes after them.", "cell": "Number 6 of 6. One cell's values scatter about the glass's.", "atoms_in_the_cell": {"C": 28, "H": 46, "Si": 58}, "structure": {"method": "A learned potential's quench, last relaxed in r²SCAN+rVV10 by our DFT code.", "cubic_cell_side_angstrom": 12.146, "positions_angstrom": {"C": [[2.74, 9.91, 3.58], [12.06, 8.15, 3.33], [9.97, 5.87, 2.49], [0.99, 6.0, 5.41], [8.03, 11.43, 4.01], [10.97, 1.21, 4.26], [1.14, 2.84, 5.07], [8.89, 8.53, 3.43], [3.9, 10.06, 5.91], [4.45, 7.15, 4.05], [6.85, 11.56, 1.2], [9.76, 10.86, 1.6], [6.03, 9.7, 3.77], [10.41, 7.48, 5.9], [1.13, 11.84, 5.74], [6.29, 11.79, 6.2], [7.68, 8.96, 6.32], [11.97, 3.34, 2.2], [11.97, 0.98, 1.09], [7.69, 6.11, 4.72], [0.4, 11.16, 2.75], [10.17, 7.92, 0.67], [0.99, 8.94, 6.01], [4.79, 0.11, 3.59], [8.99, 1.58, 2.5], [3.83, 1.27, 5.95], [10.65, 4.43, 4.69], [10.69, 10.43, 4.82]], "H": [[11.11, 3.22, 11.69], [1.96, 4.28, 7.26], [6.55, 1.37, 11.43], [6.57, 6.79, 11.47], [7.56, 10.8, 10.5], [10.3, 7.07, 8.71], [1.37, 2.98, 11.95], [4.11, 6.59, 4.94], [7.0, 8.62, 8.97], [11.03, 2.51, 6.71], [3.49, 9.36, 8.61], [4.95, 11.73, 11.27], [8.92, 0.7, 12.05], [8.66, 0.37, 9.18], [2.51, 3.51, 2.72], [9.28, 4.96, 8.21], [4.76, 1.24, 0.88], [11.28, 6.66, 10.65], [6.28, 4.52, 0.13], [2.49, 3.01, 9.23], [0.41, 6.56, 0.52], [8.14, 1.72, 5.4], [12.05, 2.06, 9.25], [7.83, 6.4, 0.9], [4.42, 3.04, 3.63], [6.03, 5.37, 2.62], [1.67, 1.76, 7.44], [0.7, 6.29, 9.0], [8.58, 6.32, 10.09], [9.87, 10.05, 11.09], [0.36, 8.59, 11.35], [12.05, 10.52, 0.13], [6.6, 2.9, 2.74], [1.64, 0.48, 9.87], [1.45, 9.12, 1.24], [9.66, 5.26, 11.9], [11.28, 5.22, 7.26], [5.67, 4.36, 5.19], [4.06, 10.81, 1.37], [3.31, 4.53, 5.3], [4.41, 2.42, 10.52], [5.99, 9.29, 11.86], [11.45, 12.07, 10.22], [7.72, 3.82, 6.27], [7.78, 4.04, 9.84], [8.08, 3.78, 1.09]], "Si": [[4.83, 1.82, 4.36], [5.59, 5.69, 11.65], [5.73, 0.42, 0.08], [1.64, 7.45, 8.83], [7.08, 10.38, 5.25], [9.29, 6.23, 0.8], [6.81, 4.97, 5.93], [8.14, 5.29, 9.11], [0.26, 0.62, 9.31], [7.08, 9.72, 0.63], [3.55, 6.32, 0.47], [4.6, 5.41, 9.53], [11.27, 5.77, 5.88], [0.04, 2.72, 0.43], [1.9, 4.39, 5.77], [8.65, 7.73, 5.17], [3.97, 3.14, 9.29], [1.17, 9.46, 2.65], [8.6, 0.18, 1.26], [3.42, 11.42, 2.57], [4.81, 1.71, 7.57], [0.95, 6.53, 3.54], [4.59, 11.74, 5.43], [11.51, 11.36, 1.23], [8.86, 9.84, 7.57], [6.23, 6.57, 3.49], [1.64, 7.31, 6.5], [9.4, 10.31, 3.41], [3.15, 6.75, 2.65], [8.04, 3.18, 2.46], [7.11, 8.55, 2.69], [0.38, 9.25, 7.83], [11.47, 4.91, 2.99], [6.37, 11.38, 3.0], [10.36, 7.71, 2.55], [0.02, 11.57, 7.32], [1.95, 1.39, 6.02], [10.46, 8.15, 7.71], [11.69, 7.45, 11.84], [10.0, 11.42, 6.35], [1.39, 0.52, 2.21], [2.14, 10.27, 5.38], [9.37, 9.55, 0.26], [6.42, 8.31, 7.62], [4.55, 9.75, 7.65], [5.78, 11.73, 8.04], [6.57, 1.5, 5.9], [10.89, 1.81, 2.49], [8.99, 4.96, 3.8], [1.35, 2.7, 3.19], [11.93, 11.74, 4.39], [4.33, 9.08, 4.27], [11.54, 8.77, 5.02], [6.23, 6.0, 7.93], [9.11, 0.78, 4.34], [11.39, 2.75, 5.28], [3.35, 7.19, 10.45], [7.81, 11.29, 9.11]]}}, "density": {"method": "It's an input.", "g_per_cm3": 1.86}, "pressure": {"method": "The static pressure at that density, in r²SCAN+rVV10 by our DFT code.", "known_error": "It was within 1.5 GPa of VASP's in 19 films. It depends on the quench, and isn't a prediction of a deposited film's stress.", "gpa": -0.8}, "thermal_conductivity": {"method": "Calculated by the harmonic theory of Allen and Feldman, in r²SCAN+rVV10 without spin, by our plane-wave PAW DFT code. That relaxed the cell's atoms again at its volume, to 0.003 eV/Å, and found its force constants by perturbation theory, at 500 eV and the k-point (¼, ¼, ¼). They were interpolated to 4×4×4 wavevectors, with the long-ranged forces of the Born charges. A mode's diffusivity sums its couplings to the others by the heat flux, and we gave that sum's delta function a Gaussian's standard deviation of 1.5 meV, which is four spacings of the lower half of the modes. The modes have Bose–Einstein statistics, and the structure is frozen at every temperature. Anharmonicity, the long free paths of sound waves, any electrons' heat and a film's interfaces are left out.", "known_error": "It failed its check, and can read far too low. For 17 films of silicon nitride, silicon and carbon at room temperature, it gave a median 0.7 of the measured value, and 0.4 to 1.0 for eight in ten. It told them apart no better than one constant does. Hydrogenated silicon came out at a third of the measured value, and a bulk diamond-like carbon at under a tenth. Three carbon films read 0.8 to 1.5 at room temperature, and 0.4 to 0.9 at 100 K.", "at_300_k_w_per_m_k": 0.475, "along_x_y_and_z_at_300_k_w_per_m_k": [0.582, 0.567, 0.277], "by_temperature_w_per_m_k": {"100 K": 0.226, "150 K": 0.319, "200 K": 0.388, "250 K": 0.438, "300 K": 0.475, "400 K": 0.524, "500 K": 0.553, "600 K": 0.571}}, "dielectric_response": {"method": "Perturbation theory in r²SCAN+rVV10 by our DFT code, on a shifted 2×2×2 mesh, with the ions' part from the harmonic modes at Γ. One soft mode can dominate that part in a cell.", "known_error": "These weren't checked against measurements, and defect levels in a quenched cell's gap can inflate them. In 16 cells the electronic constant was a median 7% above that of a method in VASP, and the static one 11%.", "electronic_dielectric_constant": 6.86, "static_dielectric_constant": 9.34, "mean_born_charges_e": {"C": -2.38, "H": -0.48, "Si": 1.53}}, "notes_on_the_results": {"caution": ["Some or all of this glass's cells have partly unmixed, into domains about as wide as a cell. So the values can depend on the cell's size, and needn't be a uniform glass's."], "remarks": ["The cells together hold free molecules, which a real film might lose: 1 C3H8, 3 CH4, 1 H6Si2."]}, "run_times": ["r²SCAN+rVV10 relaxation, perturbation theory with a field and Allen–Feldman sums in our DFT code (132 atoms): 1,991 s on 16 vCPUs (AMD EPYC)."]}